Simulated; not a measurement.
{"formula": "K2BiWO4(PO4)", "space_group": "Ibca", "property": "band gap under pressure", "method": {"name": "r²SCAN, from cells of slightly less and more volume with the shape and atoms relaxed, at 0 K", "program": "dft", "known_error": "In our tests of r²SCAN on nine mostly stiff crystals without moments, the gap's dE/d ln V was on average 1.0 eV from the measured one and its dE/dP 7 meV per GPa, though a soft crystal's error per GPa can be many times that."}, "notes": ["The slopes leave out spin–orbit coupling, which can change them.", "The remaining notes are on the crystal's structure and ground state.", "With spin–orbit coupling a gap in r²SCAN is usually too narrow, so it needn't be nearer the real one than the gap without."], "caution": "Some of these results are doubtful; see the notes after them.", "structure": {"cell": {"a": 7.059, "b": 12.482, "c": 19.764}, "sites": [["K", "16f", 0.0318, 0.0788, 0.1557], ["Bi", "8d", 0.25, 0.3297, 0], ["W", "8e", 0, 0.25, 0.3316], ["P", "8d", 0.25, 0.0726, 0], ["O", "16f", 0.0599, 0.1379, 0.7813], ["O", "16f", 0.0811, 0.15, 0.0111], ["O", "16f", 0.2037, 0.2178, 0.3825], ["O", "16f", 0.2232, 0.0004, 0.5618]], "relaxed_in": "r²SCAN", "starting_structure": "a measured one from the Crystallography Open Database"}, "values": {"gap_slope_with_pressure_meV_per_GPa": null, "gap_slope_with_log_volume_eV": null, "least_direct_gap_slope_with_log_volume_eV": null, "hydrostatic_bulk_modulus_GPa": 52.5}, "ground_state": {"method": "r²SCAN", "program": "dft", "energy_above_hull_meV_per_atom": 1, "band_gap_eV": 4.5, "band_gap_with_spin_orbit_eV": 3.95, "magnetic_order": "none"}, "notes_on_the_results": {"notes": ["With 2% less and more volume (steps of 0.02 in ln V), and the shape and atoms relaxed, the pressure changes by +1.10 and −1.00 GPa, which is a bulk modulus of 52.5 GPa. Each 1% of volume changes a by 0.30%, b by 0.25% and c by 0.44%.", "The r²SCAN gap changes by −21 meV when squeezed and by +8 meV when stretched. Those make no single slope. The squeezed side alone gives a dE/d ln V of 1.05 eV and the stretched side 0.38, and neither counts as a result.", "The least direct gap changes by −33 meV when squeezed and by +18 meV when stretched. Those make no single slope. The squeezed side alone gives a dE/d ln V of 1.67 eV and the stretched side 0.89, and neither counts as a result.", "The remaining notes are on the crystal's structure and ground state.", "The ground state's band edges weren't searched for again with spin–orbit coupling, so its gap with that may be too wide.", "Without spin–orbit coupling, a wide gap in r²SCAN of an oxide of Bi is typically within about 10% of the measured edge of absorption."]}, "run_times": {"this_property": ["r²SCAN relaxation in a fixed cell, 6 runs (52 atoms, 48 k-points): from 55 s (4 steps) to 1.7 min (7 steps) on 16 vCPUs (Intel Xeon), summing to 7.8 min.", "r²SCAN single point with band energies, 3 runs (52 atoms, 16 k-points): from 13 s to 33 s (both of those: bands at 24 k-points) on 16 vCPUs, summing to 77 s.", "Together these used 2.4 vCPU-hours."]}}